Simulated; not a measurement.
{"formula": "PbCoF4", "space_group": "I4_1/a", "property": "relaxed structure and formation energy", "method": {"name": "r²SCAN+U (U = 2.3 eV on Co)", "program": "dft", "known_error": "On oxides and halides with a U in our tests, it missed measured formation enthalpies by 0.03 eV per atom and volumes by 1% on average. Its competing phases and elements may have used any of our builds. Put on one zero, their energies agreed within 0.13 meV per atom in nine of ten, but about one magnetic run in fifty ended in another state."}, "notes": ["A learned potential took the relaxation's first steps, and DFT finished it. No distortion of lower symmetry was looked for, except any that an order of spins or orbitals brings, so the crystal may be unstable against one.", "The values with spin–orbit coupling rest on a further run, with no atom moved and the spins started along c. All the others leave it out. In our tests on four compounds of Pb, formation energies lay 0.12 eV per atom below measured enthalpies on average without the coupling, and 0.03 below with it.", "The hull is built from a list of measured and predicted phases of these elements, in the same method. Most of those were relaxed by a learned potential and then loosely by DFT, which in a few left the potential's cell as it was.", "The energies of the metals with a U, and of O₂, F₂ and Cl₂, each have a shift that is fitted to measured formation enthalpies.", "In our tests on fluorides of Cr and Co, the method favoured the metal's higher valence by about 0.2 eV per metal atom, which bears on the energy above the hull.", "The formation energy is relative to fcc Pb, Co's fitted energy and F₂'s fitted energy.", "Our list of phases has no other structure of this formula, so none was compared.", "In our tests on five chlorides and bromides, the gap in r²SCAN with a U was up to 1.5 eV too narrow. We have tested no fluoride, whose gap may be several eV too narrow.", "With spin–orbit coupling a gap in r²SCAN+U is usually too narrow, so it needn't be nearer the real one than the gap without.", "r²SCAN+U can choose the wrong magnetic order, or give one to a crystal that really has none."], "caution": "Some of these results are doubtful; see the notes after them.", "values": {"formation_energy_eV_per_atom": -2.423, "energy_above_hull_meV_per_atom": 44, "band_gap_eV": 4.11, "gap_is_direct": false, "least_direct_gap_eV": 4.31, "density_g_per_cm3": 6.36, "volume_Å3_per_atom": 14.88, "magnetic_order": "antiferromagnetic", "kind_of_order_is_decided_in_this_method": true, "net_moment_μB_per_formula_unit": 0.0, "formation_energy_with_spin_orbit_eV_per_atom": -2.357, "band_gap_with_spin_orbit_eV": 3.89, "dimensions_of_bonding": 3, "is_polar": false, "nearest_neighbours_Å": {"Co–F": 1.95, "Pb–F": 2.52}, "neighbours": {"Pb": "8 F (4 at 2.52 and 4 at 2.55 Å) [PbF₈ triangular dodecahedron]", "Co": "4 F at 1.95 Å [CoF₄ tetrahedron, angles 107 to 115°]", "F": "1 Co at 1.95 Å and 2 Pb at 2.52 and 2.55 Å"}, "shortest_distances_of_other_pairs_Å": {"Pb–Co": 3.91}, "lowest_mixture_of_other_formulas": [{"formula": "CoF2", "space_group": "P4_2/mnm", "share_of_atoms": 0.5, "formation_energy_eV_per_atom": -2.363, "structure_is_from": "the Materials Project"}, {"formula": "PbF2", "space_group": "Fm-3m", "share_of_atoms": 0.5, "formation_energy_eV_per_atom": -2.571, "structure_is_from": "the Materials Project"}], "energy_above_that_mixture_meV_per_atom": 44}, "structure": {"origin_choice": 2, "cell": {"a": 5.535, "c": 11.656}, "sites": [["Pb", "4a", 0, 0.25, 0.125], ["Co", "4b", 0, 0.25, 0.625], ["F", "16f", 0.1758, 0.0091, 0.7145]], "relaxed_in": "r²SCAN+U (U = 2.3 eV on Co)", "before_relaxation": {"source": "a calculated one from the Alexandria database", "space_group": "I4_1/a", "origin_choice": 2, "cell": {"a": 5.598, "c": 11.961}, "sites": [["Pb", "4a", 0, 0.25, 0.125], ["Co", "4b", 0, 0.25, 0.625], ["F", "16f", 0.1672, 0.0015, 0.7106]]}}, "notes_on_the_results": {"notes": ["Through its 8 F, Pb shares edges with 4 Pb, and corners with 8 Co. Through its 4 F, Co shares corners with 8 Pb.", "Occupations of the d shells' natural orbitals, out of 1 for each spin, with U = 2.3 eV on Co: Co, majority 1.00 × 5 and minority 1.00 × 2, 0.08, 0.06 × 2.", "The electrons with a U may settle in several states, and this is the lowest that a search found in this cell.", "The band gap is indirect, from Γ to a point near k = (0.04, 0.54, 0). The least direct gap lies at a point near k = (0.06, 0.56, 0). Here k is in the reciprocal axes of the conventional cell."]}, "run_times": {"relaxation_and_ground_state": ["The learned potential PET-OMat, first guess at the structure, which DFT may not use (12 atoms): 5 s on 4 vCPUs (AMD EPYC).", "r²SCAN+U single point, 7 runs (12 atoms, spin-polarised): from 8 s (32 k-points, light settings) to 16 s (4×4×4 k-mesh) on 4 vCPUs (Intel Xeon), summing to 79 s.", "r²SCAN+U single point, 4 runs (24 atoms, 32 k-points, spin-polarised, light settings): 4 to 14 s each on 16 vCPUs, summing to 38 s.", "r²SCAN+U search for the lowest filling of the orbitals, 2 runs (12 atoms, 16 k-points, spin-polarised, light settings): 10 to 35 s each on 4 vCPUs (Intel Xeon).", "r²SCAN+U relaxation, 3 runs (12 atoms, spin-polarised): from 7 s (4×4×4 k-mesh, 6 steps) to 21 s (200 k-points, 2 steps) on 16 vCPUs (Intel Xeon), summing to 39 s.", "r²SCAN+U single point (12 atoms, 4×4×4 k-mesh, light settings): 9 s on 4 vCPUs (Intel Xeon).", "r²SCAN+U single point with band energies, 3 runs (12 atoms, 200 k-points, spin-polarised): from 11 s (bands at 17 k-points) to 13 s (bands at 42 k-points) on 16 vCPUs (Intel Xeon), summing to 36 s.", "r²SCAN+U single point with band energies (12 atoms, 32 k-points, bands at 11 k-points, spin-polarised): 13 s on 4 vCPUs (Intel Xeon).", "r²SCAN+U+SOC single point with band energies, 2 runs (12 atoms, 32 k-points): 9 s (bands at 11 k-points) and 30 s (with a search for the band edges over many further k-points) on 16 vCPUs (Intel Xeon).", "Together these used 51 vCPU-minutes."]}}